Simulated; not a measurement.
{"formula": "Cs5Hg19", "space_group": "I4/m", "property": "plasma frequency and Fermi velocity", "method": {"name": "r²SCAN", "program": "The DFT code and BoltzTraP2 26.3.1", "known_error": "In our tests on 28 metals, its plasma frequencies missed the measured ones by 13% in the median and were mostly too high, most of all in the magnets Fe and FeSn, at 1.7 and 2.6 times the measured."}, "notes": ["BoltzTraP2 interpolated the bands from 2130 irreducible k-points. The sums over the Fermi surface are at 300 K, without spin–orbit coupling. The plasma frequency is Drude's, unscreened. All electrons are taken to have one mean free path λ, which isn't calculated. Correlations that make electrons heavier are left out."], "caution": "The crystal's structure or ground state is in some doubt; see the notes after the results.", "structure": {"cell": {"a": 12.091, "c": 10.982}, "sites": [["Cs", "2a", 0, 0, 0], ["Cs", "8h", 0.1759, 0.381, 0], ["Hg", "2b", 0, 0, 0.5], ["Hg", "4d", 0, 0.5, 0.25], ["Hg", "16i", 0.0811, 0.1723, 0.2812], ["Hg", "16i", 0.1134, 0.7025, 0.1403]], "relaxed_in": "r²SCAN", "starting_structure": "a measured one from the Crystallography Open Database"}, "values": {"plasma_frequency_eV": 2.21, "rms_fermi_velocity_1e5_m_per_s": 4.13, "resistivity_times_mean_free_path_1e-16_ohm_m2": 45.7, "lowest_plasma_frequency_eV": 1.56, "highest_plasma_frequency_eV": 2.47, "resistivity_times_mean_free_path_along_best_axis_1e-16_ohm_m2": 38.6, "resistivity_times_mean_free_path_along_worst_axis_1e-16_ohm_m2": 72.5}, "ground_state": {"method": "r²SCAN", "program": "dft", "energy_above_hull_meV_per_atom": 0, "magnetic_order": "none"}, "notes_on_the_results": {"notes": ["The plasma frequency is 2.47 eV in the ab plane and 1.56 along c, with a root mean square of 2.21. On their own k-mesh, these sums have 0.37 states per eV and atom at the Fermi level.", "The resistivity times λ is 38.6 × 10⁻¹⁶ Ω m² in the ab plane and 72.5 along c, with a harmonic mean of 45.7.", "The remaining notes are on the crystal's structure and ground state.", "Its volume ends 7% larger than in the measured structure from which it began, which is beyond the usual error."]}, "run_times": {"this_property": ["r²SCAN single point with band energies, 12 runs (24 atoms, 4×4×4 k-mesh): from 20 s (bands at 18 k-points) to 6.3 min (bands at 1,065 k-points) on 16 vCPUs (AMD EPYC), summing to 32 min.", "BoltzTraP2, band interpolation and Boltzmann transport, 6 runs (24 atoms, 7 bands): from 3 s (18 irreducible k-points) to 25 s (2,130 irreducible k-points) on 4 vCPUs (AMD EPYC), summing to 43 s.", "Together these used 8.5 vCPU-hours."]}}